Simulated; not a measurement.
{"formula": "SrFe2(PO4)2", "space_group": "P2_1/c", "property": "electronic permittivity and Born charges", "method": {"name": "HSE06 perturbation theory, with the ions held, on the structure from r²SCAN+U (U = 2.5 eV on Fe), in its magnetic order", "program": "dft", "known_error": "In our tests of HSE06 on 15 magnetic insulators, beside four in which it gave no value or didn't finish, the electronic permittivity was typically 6% from the measured one, and no crystal's mean error was much over 10%, except in two compounds of Eu, whose values were 20 and 51% too high."}, "notes": ["The indices and the reflectance, at normal incidence, hold well below the gap and above the vibrations, and the polarisability is by Clausius and Mossotti's relation. A single permittivity is a mean over directions, and the single index and the reflectance follow from the mean electronic permittivity. The principal indices are listed lowest first, and the birefringence is their spread.", "Tensors have x along a and y in the plane of a and b, and a Born tensor is that of the atom at its site's listed position, with a row for each direction of the field. An element's sites are numbered in the structure's order.", "The structure's stability wasn't tested in HSE06.", "The remaining notes are on the crystal's structure and ground state.", "In our tests on oxides, the gap in r²SCAN with a U missed measured ones by 0.5 eV on average, and was about as often too wide as too narrow.", "r²SCAN+U can choose the wrong magnetic order, or give one to a crystal that really has none."], "structure": {"cell": {"a": 9.387, "b": 6.874, "c": 10.552, "beta": 109.57}, "sites": [["Sr", "4e", 0.1963, 0.1207, 0.4836], ["Fe", "4e", 0.2145, 0.6061, 0.665], ["Fe", "4e", 0.4187, 0.651, 0.3826], ["P", "4e", 0.0758, 0.6463, 0.3782], ["P", "4e", 0.4648, 0.1709, 0.3295], ["O", "4e", 0.0503, 0.684, 0.9623], ["O", "4e", 0.0722, 0.0826, 0.2274], ["O", "4e", 0.1532, 0.0159, 0.9797], ["O", "4e", 0.1919, 0.6956, 0.3059], ["O", "4e", 0.3634, 0.6536, 0.1412], ["O", "4e", 0.3904, 0.5131, 0.8621], ["O", "4e", 0.3935, 0.2062, 0.1768], ["O", "4e", 0.4347, 0.1584, 0.9142]], "relaxed_in": "r²SCAN+U (U = 2.5 eV on Fe)", "starting_structure": "a calculated one from the Materials Project"}, "values": {"electronic_permittivity": 2.93, "refractive_index": 1.71, "principal_refractive_indices": [1.695, 1.712, 1.724], "birefringence": 0.029, "reflectance_below_the_gap": 0.069, "electronic_polarisability_Å3_per_formula_unit": 15.0, "electronic_permittivity_tensor": [[2.94, 0, -0.01], [0, 2.87, 0], [-0.01, 0, 2.97]], "born_charges_e": [{"site": "Sr", "mean": 2.61, "tensor": [[2.58, -0.08, 0.13], [-0.01, 2.78, 0.11], [0.1, 0.14, 2.46]]}, {"site": "Fe1", "mean": 2.34, "tensor": [[2.19, 0.22, -0.01], [0.13, 2.17, 0], [0.08, 0.31, 2.66]]}, {"site": "Fe2", "mean": 2.31, "tensor": [[2.39, -0.06, -0.07], [-0.12, 2.3, -0.13], [-0.14, -0.21, 2.25]]}, {"site": "P1", "mean": 3.57, "tensor": [[3.95, 0.31, 0], [0.4, 3.08, 0.07], [-0.1, -0.09, 3.68]]}, {"site": "P2", "mean": 3.48, "tensor": [[3.39, 0.28, -0.36], [0.38, 3.48, 0.34], [-0.3, 0.49, 3.58]]}, {"site": "O1", "mean": -1.76, "tensor": [[-1.64, -0.19, 0.15], [-0.14, -2.01, 0.34], [0.18, 0.31, -1.62]]}, {"site": "O2", "mean": -1.76, "tensor": [[-2.04, 0.57, -0.54], [0.54, -1.29, 0.2], [-0.48, 0.19, -1.95]]}, {"site": "O3", "mean": -1.77, "tensor": [[-1.31, -0.08, -0.12], [-0.14, -1.89, -0.36], [-0.14, -0.36, -2.1]]}, {"site": "O4", "mean": -1.9, "tensor": [[-2.73, -0.32, 0.51], [-0.41, -1.31, 0.42], [0.58, 0.44, -1.66]]}, {"site": "O5", "mean": -1.74, "tensor": [[-2.28, 0.19, -0.05], [0.17, -1.35, -0.05], [-0.09, -0.02, -1.59]]}, {"site": "O6", "mean": -1.8, "tensor": [[-1.64, 0.57, 0.04], [0.59, -2.34, -0.03], [0.07, -0.01, -1.43]]}, {"site": "O7", "mean": -1.77, "tensor": [[-1.63, -0.06, 0.07], [-0.12, -1.32, 0.16], [0.06, 0.11, -2.35]]}, {"site": "O8", "mean": -1.82, "tensor": [[-1.25, -0.27, 0.24], [-0.25, -2.28, 0.48], [0.17, 0.52, -1.94]]}]}, "ground_state": {"method": "r²SCAN+U", "program": "dft", "energy_above_hull_meV_per_atom": 0, "magnetic_order": "antiferromagnetic"}, "run_times": {"this_property": ["HSE06 single point (52 atoms, 9 k-points, spin-polarised): 23 min on 16 vCPUs (AMD EPYC).", "HSE06 DFPT permittivity and Born charges with their ground state (52 atoms, 9 k-points, further k-points of its own for the field's response, spin-polarised): 33 min on 32 vCPUs (Intel Xeon).", "Together these used 24 vCPU-hours."]}}